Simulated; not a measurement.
{"formula": "YSiF7", "space_group": "P2_1", "property": "piezoelectric response", "method": {"name": "r²SCAN, from the Berry phases and stresses of strained cells, the Born charges and the vibrations at Γ, at 0 K", "program": "dft", "known_error": "In our tests of r²SCAN on three crystals like wurtzite, d₃₃ was 2 to 20% from the measured one, and a soft crystal's coefficients, or those whose electrons' and atoms' parts largely cancel, can be much further off."}, "notes": ["The coefficients are the independent ones of one domain, in Voigt's notation, with x along a and y in the plane of a and b. e is for a held strain, and d for a free crystal. Both change sign in the inverted crystal.", "The remaining notes are on the crystal's structure and ground state.", "The gap of a halide in r²SCAN is typically 25 to 35% too narrow, by our tests."], "structure": {"cell": {"a": 5.729, "b": 5.166, "c": 7.67, "beta": 101.69}, "sites": [["Y", "2a", 0.1661, 0, 0.1877], ["Si", "2a", 0.3053, 0.0175, 0.7191], ["F", "2a", 0.0842, 0.7999, 0.7123], ["F", "2a", 0.105, 0.263, 0.7017], ["F", "2a", 0.0969, 0.6333, 0.0365], ["F", "2a", 0.2646, 0.0054, 0.4958], ["F", "2a", 0.3514, 0.0349, 0.9439], ["F", "2a", 0.485, 0.281, 0.2628], ["F", "2a", 0.48, 0.7413, 0.2801]], "relaxed_in": "r²SCAN", "starting_structure": "a guess, made by putting other elements into another crystal's structure, and relaxing or resizing it with learned potentials"}, "values": {"largest_longitudinal_e_C_per_m2": 0.61, "largest_longitudinal_d_pC_per_N": 9.0, "largest_shear_d_pC_per_N": 8.8, "size_of_hydrostatic_d_pC_per_N": 6.8, "largest_longitudinal_g_mV_m_per_N": 142, "largest_thickness_coupling_k2_percent": 6.5, "largest_shear_thickness_coupling_k2_percent": 3.6, "largest_clamped_film_e31f_C_per_m2": 0.32, "largest_harvesting_figure_GPa": 1.8, "e_C_per_m2": {"e14": 0.06, "e16": -0.19, "e21": -0.29, "e22": -0.61, "e23": -0.15, "e25": -0.05, "e34": 0.01, "e36": -0.01}, "d_pC_per_N": {"d14": 1.7, "d16": -2.2, "d21": 2.6, "d22": -9.0, "d23": -0.4, "d25": 1.5, "d34": 0.2, "d36": -0.1}, "elastic_constants_GPa": {"C11": 140, "C12": 71.4, "C13": 56.4, "C22": 89.3, "C23": 24.6, "C33": 178, "C44": 41.3, "C55": 41.3, "C66": 88.8, "C15": 11.5, "C25": 15.7, "C35": -5.5, "C46": 3.9}}, "ground_state": {"method": "r²SCAN", "program": "dft", "energy_above_hull_meV_per_atom": 10, "magnetic_order": "none"}, "notes_on_the_results": {"notes": ["The longitudinal e is largest in size along b, at −0.61 C/m². Of that, +0.06 comes from the electrons with the atoms held, and −0.67 from the atoms' shifts, to which the vibration at 180 cm⁻¹ (52% Y and 43% F, by kinetic energy) gives −0.48.", "A plate's most nearly longitudinal thickness vibration has a coupling k² of up to 6.5%, with the plate's normal along b. Along it, the static permittivity with the cell held is 6.7, and the stiffness against stretching is 89 GPa. A shear thickness vibration's k² is up to 3.6%, with the normal along (x, y, z) = (0.44, 0.89, 0.12). Its motion is along (x, y, z) = (−0.63, 0.72, −0.30), with an e of 0.25 C/m² in size and a stiffness at zero field of 28.4 GPa. The static permittivity along that normal is 6.5.", "In a film that its substrate holds in the plane, the transverse coefficient e₃₁,f, which is the charge on its faces for a stretch in the plane, is up to 0.32 C/m² in size, with the film's normal along (x, y, z) = (0.66, 0.66, 0.35). With that normal, e₃₁,f is −0.32 C/m² for a stretch along (x, y, z) = (−0.47, 0.73, −0.49), against −0.08 for one across that. Of the −0.32, +0.05 comes from the electrons with the atoms held, and −0.37 from the atoms' shifts, to which the vibration at 180 cm⁻¹ (52% Y and 43% F, by kinetic energy) gives −0.26. The harvesting figure e₃₁,f²/ε is up to 1.8 GPa, with the normal along (x, y, z) = (0.66, 0.66, 0.37), where the film's relative permittivity is 6.3.", "In size, the largest longitudinal d is 9.0 pC/N, along b. The largest voltage coefficient g of a plate with electrodes on its faces, which is d over the free crystal's permittivity, both along its normal, is 142 mV m/N, along b. The largest shear coefficient of any cut is 8.8 pC/N in size, with the field along (x, y, z) = (0.58, 0.80, 0.16), and the shear in a plane that contains the field. The hydrostatic coefficient, which is the polarisation that an equal pressure on all sides gives, is 6.8 pC/N in size. For a field along the polar axis, in whichever sense gives the larger result, the least of the three principal strain coefficients is −2.8 pC/N.", "The remaining notes are on the crystal's structure and ground state.", "The crystal lies 10 meV per atom above another structure of this formula, one built by analogy with a form of YPtF₇, in space group P2_1/c."]}, "run_times": {"this_property": ["r²SCAN DFPT Γ-point phonons, permittivity and Born charges with their ground state (18 atoms, 48 k-points, further k-points of its own for the field's response): 43 s on 16 vCPUs (AMD EPYC).", "r²SCAN single point with Berry-phase polarisation, 5 runs (18 atoms, 100 k-points): 20 to 21 s each on 4 vCPUs (AMD EPYC), summing to 1.7 min.", "r²SCAN single point with Berry-phase polarisation, 4 runs (18 atoms, 100 k-points): 10 to 12 s each on 16 vCPUs (AMD EPYC), summing to 44 s.", "Together these used 30 vCPU-minutes."]}}